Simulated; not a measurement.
{"formula": "ZrNiRuGa", "space_group": "F-43m", "property": "relaxed structure and formation energy", "method": {"name": "r²SCAN", "program": "dft", "known_error": "On magnetic metals in our tests, it missed measured formation enthalpies by 0.08 eV per atom and volumes by 2% on average. Its competing phases and elements may have used any of our builds. Put on one zero, their energies agreed within 0.13 meV per atom in nine of ten, but about one magnetic run in fifty ended in another state."}, "notes": ["A learned potential took the relaxation's first steps, and DFT finished it. No distortion of lower symmetry was looked for, except any that an order of spins or orbitals brings, so the crystal may be unstable against one.", "The hull is built from a list of measured and predicted phases of these elements, in the same method. Most of those were relaxed by a learned potential and then loosely by DFT, which in a few left the potential's cell as it was.", "In our tests the cohesive energies of 22 transition metals missed by 0.4 eV per atom on average, and a compound carries its elements' errors in proportion.", "The states at the Fermi level are averaged over about 0.1 eV.", "Our list of phases has no other structure of this formula, so none was compared."], "caution": "Some of these results are doubtful; see the notes after them.", "structure": {"cell": {"a": 6.188}, "sites": [["Zr", "4a", 0, 0, 0], ["Ni", "4c", 0.25, 0.25, 0.25], ["Ru", "4d", 0.75, 0.75, 0.75], ["Ga", "4b", 0.5, 0.5, 0.5]], "relaxed_in": "r²SCAN", "before_relaxation": {"source": "a calculated one from the Open Quantum Materials Database", "space_group": "F-43m", "cell": {"a": 6.226}, "sites": [["Zr", "4a", 0, 0, 0], ["Ni", "4c", 0.25, 0.25, 0.25], ["Ru", "4d", 0.75, 0.75, 0.75], ["Ga", "4b", 0.5, 0.5, 0.5]]}}, "values": {"formation_energy_eV_per_atom": -0.524, "energy_above_hull_meV_per_atom": 78, "cohesive_energy_eV_per_atom": 5.39, "band_gap_eV": 0.0, "states_at_fermi_level_per_eV_per_atom": 0.57, "unenhanced_sommerfeld_coefficient_mJ_per_K2_per_mol_of_atoms": 1.35, "density_g_per_cm3": 8.99, "volume_Å3_per_atom": 14.81, "magnetic_order": "ferromagnetic", "kind_of_order_is_decided_in_this_method": true, "net_moment_μB_per_formula_unit": 0.67, "dimensions_of_bonding": 3, "is_polar": false, "nearest_neighbours_Å": {"Ni–Ga": 2.68, "Zr–Ni": 2.68, "Zr–Ru": 2.68}, "neighbours": {"Zr": "4 Ni at 2.68 Å, 4 Ru at 2.68 Å and 6 Ga at 3.09 Å", "Ni": "4 Zr at 2.68 Å, 4 Ga at 2.68 Å and 6 Ru at 3.09 Å", "Ru": "4 Zr at 2.68 Å, 4 Ga at 2.68 Å and 6 Ni at 3.09 Å", "Ga": "4 Ni at 2.68 Å, 4 Ru at 2.68 Å and 6 Zr at 3.09 Å"}, "lowest_mixture_of_other_formulas": [{"formula": "Ru2ZrGa", "space_group": "Fm-3m", "share_of_atoms": 0.5, "formation_energy_eV_per_atom": -0.598, "structure_is_from": "the Materials Project"}, {"formula": "Ni2ZrGa", "space_group": "P6_3/mmc", "share_of_atoms": 0.5, "formation_energy_eV_per_atom": -0.606, "structure_is_from": "OQMD"}], "energy_above_that_mixture_meV_per_atom": 78}, "notes_on_the_results": {"notes": ["The formation energy is relative to ω-Zr (lower in r²SCAN than its usual form), ferromagnetic fcc Ni, hcp Ru and α-Ga.", "The Ni₂ZrGa in the mixture lies 66 meV per atom below a measured form, which is in space group Fm-3m (COD 1522464).", "DFT often gives a metal weak moments that the real one lacks, so this one's may not be real."]}, "run_times": {"relaxation_and_ground_state": ["The learned potential PET-OMat, first guess at the structure, which DFT may not use (4 atoms): 10 s on 4 vCPUs (AMD EPYC).", "r²SCAN single point, 6 runs: from 5 s (4 atoms, 8×8×8 k-mesh, light settings) to 19 s (8 atoms, 256 k-points, spin-polarised, light settings) on 4 vCPUs, summing to 61 s.", "r²SCAN single point (8 atoms, 2,048 k-points, spin-polarised): 37 s on 16 vCPUs (AMD EPYC).", "r²SCAN relaxation, 2 runs (4 atoms, 9×9×9 k-mesh, spin-polarised, 4 steps): 12 to 13 s each on 4 vCPUs.", "r²SCAN relaxation, 2 runs (4 atoms, spin-polarised, 4 steps): 13 s (15×15×15 k-mesh) and 13 s (16×16×16 k-mesh) on 16 vCPUs (AMD EPYC).", "r²SCAN single point, 2 runs (8 atoms, 256 k-points, spin-polarised, light settings): 30 to 34 s each on 4 vCPUs (AMD EPYC).", "r²SCAN single point with band energies (4 atoms, 16×16×16 k-mesh, bands at 132 k-points, spin-polarised): 33 s on 4 vCPUs (AMD EPYC).", "Together these used 30 vCPU-minutes."]}}